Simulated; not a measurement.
{"formula": "Cs4Pb3F10", "space_group": "I4/mmm", "property": "band gap", "method": {"name": "HSE06, without phonons or spin–orbit coupling, but for the values that name the coupling", "program": "dft", "known_error": "In our tests on ten halides of Tl or Pb, HSE06 without spin–orbit coupling missed the measured gap by 0.3 eV on average, either way."}, "notes": ["The change that spin–orbit coupling makes to the gap is from HSE06 made self-consistent with it.", "In our tests on five halides of Tl or Pb, HSE06's gap with the coupling was 0.4 to 1.0 eV narrower than the measured one.", "Coordinates of k are in the reciprocal axes of the conventional cell."], "structure": {"cell": {"a": 4.832, "c": 34.177}, "sites": [["Cs", "4e", 0, 0, 0.296], ["Cs", "4e", 0, 0, 0.4302], ["Pb", "2a", 0, 0, 0], ["Pb", "4e", 0, 0, 0.1423], ["F", "4c", 0, 0.5, 0], ["F", "4e", 0, 0, 0.0707], ["F", "4e", 0, 0, 0.2124], ["F", "8g", 0, 0.5, 0.1412]], "relaxed_in": "r²SCAN", "starting_structure": "a calculated one from the Alexandria database"}, "values": {"band_gap_eV": 4.07, "gap_type": "direct", "valence_top_at": "zone-boundary point k = (0.5, 0.5, 0)", "conduction_bottom_at": "zone-boundary point k = (0.5, 0.5, 0)", "least_direct_gap_eV": 4.07, "band_gap_with_spin_orbit_eV": 3.08, "least_direct_gap_with_spin_orbit_eV": 3.08}, "ground_state": {"method": "r²SCAN", "program": "dft", "energy_above_hull_meV_per_atom": 11, "band_gap_eV": 3.42, "band_gap_with_spin_orbit_eV": 2.43, "magnetic_order": "none"}, "run_times": {"this_property": ["HSE06 single point with band energies, 2 runs (17 atoms, 25 k-points): 11 s (bands at 1 k-point) and 29 s (bands at 5 k-points) on 16 vCPUs (Intel Xeon Platinum 8488C).", "HSE06+SOC single point with band energies (17 atoms, 25 k-points, bands at 1 k-point): 80 s on 32 vCPUs (Intel Xeon).", "Together these used 53 vCPU-minutes."]}}